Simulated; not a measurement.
{"material": "Pa-3 CuS₂(100) on Fm-3m Ni(100)", "family": "joints between two conductors", "design": {"substrate": "Ni", "film": "CuS2", "fit": 1}, "method": "One abrupt interface between two stoichiometric slabs in vacuum, at 0 K, with the film strained to the substrate. Indices are on the axes of each space group's standard setting. Each crystal was relaxed beforehand in r²SCAN+rVV10 in VASP. The learned potential PET-MAD ranked its faces and endings, and with D3 chose the arrangement, and but for magnetic metals and some other magnets set the film's thinning and inner displacements and each slab's far face, which DFT holds as they are. r²SCAN+rVV10 in our DFT code (PAW, 480 eV, dipole correction) relaxed up to 6 Å on each side of the interface, and the same atoms of each slab alone, for up to three pairs of endings. The values are those of the pair with the highest work of separation less the cost of its two cuts, which is the potential's less what the bare slabs gain in DFT.", "check_against_measurements": {"summary": "The works were compared with published values for 30 pairs. The 6 pairs of solid elements, whose values rest on estimated surface energies, were 0.27 J/m² off (root mean square), but the 24 of a metal on a carbide, nitride or boride, mostly measured as liquid drops and then raised by 28% (the median by which the solid metals' calculated surface energies exceed their liquids' measured surface tensions), were 1.3 J/m² too high on average, and their differences hardly beat predicting none (1.15 against 1.26 J/m²). The work functions of 41 faces, nearly all of elements, were 0.31 eV off, and 0.11 eV too low on average. Works between other compounds, and the distance, are unchecked. About a fifth of the library was added after this comparison: most of its magnets, ordered alloys and semimetals, every crystal of over 24 atoms, and those with Pr, Nd or a noble gas.", "properties": {"work of separation": {"bar": "missed, with an error in a change of 1.18 J/m², against a bar of 0.45 and 1.44 for predicting no change", "least_change_taken_as_resolved": "1.45 J/m²"}, "contact potential": {"bar": "missed, with an error in a change of 0.41 eV, against a bar of 0.30 and 0.82 for predicting no change", "least_change_taken_as_resolved": "0.45 eV"}}}, "warnings": ["Nothing tests how far the two crystals would react in time, or whether this interface could be grown. Other faces, endings or oxygen contents can give very different values."], "caution": "Some of these results are doubtful; see the notes after them.", "substrate": {"formula": "Ni", "space_group": "Fm-3m", "lattice_lengths_A": [3.469, 3.469, 3.469], "face": "(100)", "cells_in_the_ending": 1, "outer_planes_before_relaxing": "Ni, Ni at 1.7 Å", "bare_work_function_eV": 5.05}, "film": {"formula": "CuS2", "space_group": "Pa-3", "lattice_lengths_A": [5.761, 5.761, 5.761], "face": "(100)", "cells_in_the_ending": 1, "outer_planes_before_relaxing": "S₂, Cu₂ at 0.6 Å, S₂ at 1.2 Å, S₂ at 2.9 Å", "on_the_relaxed_bare_face": "each element's outermost atom lies at a depth of 0.0 Å for S and 0.8 Å for Cu", "note": "The lattice lengths are the unstrained crystal's, and the bare levels the strained film's.", "bare_work_function_eV": 5.16}, "fit": "1 cell of CuS₂(100) on 5 of Ni(100), with [001] along [01-3], in 30.1 Å² and 59 atoms; the film is strained by −4.8% and −4.8% in the plane and +7.3% along its normal", "values": {"work_of_separation_J_per_m2": 2.82, "shortest_distance_across_A": 2.14, "contact_potential_eV": 0.11}, "standard_errors": {}, "definitions": {"work_of_separation_J_per_m2": "The energy to part the interface into two relaxed slabs, with the film still strained.", "shortest_distance_across_A": "The shortest distance between an atom of the substrate and one of the film.", "contact_potential_eV": "The film's work function less the substrate's, on the bare faces that join."}, "search": ["the learned potential PET-MAD, with D3's dispersion, relaxed 32 placings, and has a work of separation of 3.25 J/m² for this one", "CuS₂ ends, before relaxing and in one cell of its face, in S₂, Cu₂ at 0.6 Å, S₂ at 1.2 Å, S₂ at 2.9 Å", "in the search, ferromagnetic Ni kept its bulk's structure throughout"], "other_endings": [], "bonding": "shortest distance across 2.14 Å (S–Ni, the film's atom first); contacts within 1.17 times their covalent radii and 0.7 Å of both atoms' shortest: S–Ni 29.9 per nm² at 2.14–2.29 Å, Cu–Ni 13.3 per nm² at 2.56–2.78 Å", "structure": {"cell_A": [[2.453, 4.906, 0.0], [-4.906, 2.453, 0.0], [0.0, 0.0, 35.84]], "symbols": "Ni Ni Ni Ni Ni Ni Ni Ni Ni Ni Ni Ni Ni Ni Ni Ni Ni Ni Ni Ni Ni Ni Ni Ni Ni Ni Ni Ni Ni Ni Ni Ni Ni Ni Ni S S Cu Cu S S S S Cu Cu S S S S Cu Cu S S S S Cu Cu S S", "substrate_atoms": 35, "positions_from_the_learned_potential_A": [[-2.45, 2.45, 6.51], [-1.23, 3.68, 8.25], [-2.45, 2.45, 9.98], [-1.23, 3.68, 11.72], [-2.45, 2.45, 13.45], [-1.23, 3.68, 15.19], [-2.45, 2.45, 16.92], [-2.45, 4.91, 6.51], [-1.23, 6.13, 8.25], [-2.45, 4.91, 9.98], [-1.23, 6.13, 11.72], [-2.45, 4.91, 13.45], [-1.23, 6.13, 15.19], [-2.45, 4.91, 16.92], [0.0, 0.0, 6.51], [-3.68, 3.68, 8.25], [0.0, 0.0, 9.98], [-3.68, 3.68, 11.72], [0.0, 0.0, 13.45], [-3.68, 3.68, 15.19], [0.0, 0.0, 16.92], [0.0, 2.45, 6.51], [1.23, 3.68, 8.25], [0.0, 2.45, 9.98], [1.23, 3.68, 11.72], [0.0, 2.45, 13.45], [1.23, 3.68, 15.19], [0.0, 2.45, 16.92], [0.0, 4.91, 6.51], [-1.23, 1.23, 8.25], [0.0, 4.91, 9.98], [-1.23, 1.23, 11.72], [0.0, 4.91, 13.45], [-1.23, 1.23, 15.19], [0.0, 4.91, 16.92], [-1.58, 5.04, 29.33], [-1.38, 1.87, 29.33], [0.01, 3.53, 28.53], [-3.53, 2.23, 28.52], [-3.16, 4.47, 28.19], [1.57, 5.17, 28.19], [-0.9, 6.39, 26.2], [-0.7, 3.22, 26.21], [-1.13, 1.03, 25.67], [-2.39, 4.72, 25.66], [-3.85, 3.05, 25.03], [0.86, 3.76, 25.03], [-1.58, 4.99, 23.13], [-1.39, 1.82, 23.06], [0.13, 3.5, 22.73], [-3.58, 2.23, 22.41], [-3.17, 4.45, 21.96], [1.53, 5.13, 21.9], [-0.84, 6.41, 20.07], [-1.29, 3.65, 18.22], [-1.34, 1.12, 19.02], [-2.49, 4.85, 19.87], [-4.01, 3.11, 18.87], [1.31, 3.66, 18.21]], "relaxed_positions_A": [[-2.45, 2.45, 6.51], [-1.23, 3.68, 8.25], [-2.45, 2.45, 9.98], [-1.23, 3.68, 11.72], [-2.44, 2.45, 13.44], [-1.2, 3.68, 15.11], [-2.45, 2.39, 16.83], [-2.45, 4.91, 6.51], [-1.23, 6.13, 8.25], [-2.45, 4.91, 9.98], [-1.23, 6.13, 11.72], [-2.45, 4.91, 13.43], [-1.19, 6.14, 15.14], [-2.42, 4.91, 16.78], [0.0, 0.0, 6.51], [-3.68, 3.68, 8.25], [0.0, 0.0, 9.98], [-3.68, 3.68, 11.72], [0.0, -0.0, 13.43], [-3.7, 3.67, 15.15], [0.11, 0.09, 17.07], [0.0, 2.45, 6.51], [1.23, 3.68, 8.25], [0.0, 2.45, 9.98], [1.23, 3.68, 11.72], [0.02, 2.45, 13.44], [1.26, 3.69, 15.14], [-0.01, 2.47, 16.95], [0.0, 4.91, 6.51], [-1.23, 1.23, 8.25], [0.0, 4.91, 9.98], [-1.23, 1.23, 11.72], [0.0, 4.9, 13.43], [-1.2, 1.2, 15.17], [0.02, 4.9, 16.97], [-1.61, 5.03, 29.51], [-1.4, 1.86, 29.51], [-0.02, 3.52, 28.71], [-3.56, 2.23, 28.71], [-3.18, 4.46, 28.37], [1.54, 5.16, 28.37], [-0.92, 6.38, 26.39], [-0.72, 3.22, 26.39], [-1.16, 1.02, 25.85], [-2.42, 4.71, 25.84], [-3.88, 3.04, 25.21], [0.83, 3.75, 25.22], [-1.61, 4.97, 23.3], [-1.42, 1.81, 23.21], [0.12, 3.47, 22.9], [-3.62, 2.21, 22.58], [-3.19, 4.44, 22.11], [1.48, 5.12, 22.06], [-0.93, 6.42, 20.17], [-1.39, 3.64, 18.22], [-1.48, 1.25, 18.98], [-2.6, 4.84, 19.97], [-4.17, 3.22, 19.17], [1.37, 3.62, 18.18]], "largest_force_eV_per_A": 0.058}, "notes_on_the_results": {"warnings": ["The joined cell has rearranged, moving an atom of S in CuS₂ by 2.2 Å, and another search could end elsewhere.", "The crystals have begun to react or mix, and the values include that. These atoms have lost at least half of their shortest bonds to their own crystal, and are bonded to the other: 2 S of CuS₂ (from S to Ni)."]}, "run_times": ["structure search with the learned potential PET-MAD and D3 (59 atoms): 117 s on 16 vCPUs (AMD EPYC).", "r²SCAN+rVV10 relaxation of a slab in our DFT code, 3 runs (24 to 59 atoms): 66 to 2,137 s each on 16 vCPUs (Intel Xeon).", "r²SCAN+rVV10 single point of a slab in our DFT code, 3 runs (24 to 59 atoms): 26 to 641 s each on 16 vCPUs (AMD EPYC, Intel Xeon)."]}